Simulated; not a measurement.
{"property": "hyperfine couplings of a paramagnetic defect, as ESR and ENDOR would see them", "host": "wurtzite AlN", "formula": "AlN", "defect": "Ge on a site of Al next to an interstitial N", "symbol": "Ge_Al–N_i", "charge": 1, "spin_S": "1/2", "method": "Every coupling is calculated by DFT, and not measured, in the plane-wave PAW program VASP 6.6.1 (a patched build), with the tensors as in Szász, Hornos, Marsman and Gali (Phys. Rev. B 88, 075202). Each is under its method's name: the screened hybrid HSE06; DD-PBE0, an unscreened hybrid with a share of 1/ε∞ = 0.236 of exact exchange (with ε∞ from r²SCAN in our DFT code); the meta-GGA r²SCAN; or the GGA PBEsol. With less exact exchange a trapped carrier tends to spread further. The cell has 160 sites, on r²SCAN's lattice from our DFT code, with the Γ point alone, a cutoff of 400 eV and the PAW files Al_GW, Ge_d_GW and N. The starting structure and the spin came from an earlier search over sites, shapes and spins, in r²SCAN and HSE06 in our DFT code. HSE06 relaxed it at that spin, aiming at forces under 0.05 eV/Å. Each method was then made self-consistent at that one structure and spin, from HSE06's orbitals. To show the one k-point's error, which is probably smaller in the hybrids, PBEsol was also run on a 2×2×2 Monkhorst–Pack mesh. The contact term includes VASP's perturbative term for the core's polarisation at N, which VASP finds with a GGA's potential in every method. It leaves out the frozen core's polarisation at Al and Ge. The calculation is scalar-relativistic, with no spin–orbit coupling, and so has no g shift and no orbital term. It has no vibrations either. Nuclear spins, moments and abundances are from EasySpin's table, after Stone (IAEA INDC(NDS)-0658 and 0650).", "lab_check": "For nuclei other than transition-metal guests' own, the method passed its check against 73 measured couplings of 45 centres: HSE06's median error in a coupling's size was 7%, with 65 within 30%. DD-PBE0's was 7%, r²SCAN's 10% and PBEsol's 19%. HSE06's median error in 16 measured quadrupole couplings' sizes was 8%, and 58 of 71 centres had the point group of their source's model. Signs weren't checked, and many of the measured values were read from abstracts or from others' tables. Another 8 measured centres have no finished calculation.", "known_error": "In tests in HSE06 on a few centres, the largest coupling of the atom with the most spin changed by up to 7% in a cell twice as large (5 centres, in SiC, AlN, Si₃N₄ and HfO₂), by up to 3% with a higher cutoff and finer grids (9 centres), and by under 1% when relaxed further (10). In the first two of those tests, weaker couplings changed by up to 11% and 6%. All of those were at the Γ point. For five more centres in smaller cells of InGaZnO₄, In₂O₃ and ZnO, three of them at a mean-value point, the higher cutoff and finer grids changed none by over 4%. In narrower gaps the spin reaches further, and the errors are larger: for Se⁺ in Si, in PBEsol, 512 sites on a mesh changed the nearest Si's coupling by about 20%, and a weaker one by over a factor of two. Each PAW file was tested on a few small radicals or free ions, against all-electron X2C in PySCF in the same functional, with the coupling's operator by our own code. Each isotope below has VASP's error in a for the worst test with s-like spin, and for the worst with pure p or d spin, whose a comes from polarisation alone, where there was such a test. Those errors are percentages of the all-electron HSE06 value, and a positive one lies on the side away from zero. With p or d spin, much of r²SCAN's and PBEsol's difference from HSE06 in a is this error in the core's treatment, so b and the atoms' spins compare the functionals more fairly. The field gradients weren't tested in that way. Quadrupole couplings of B, Zn, Ga, Ge and In may be somewhat off. Searching 61 defects again, with three times the random moves, found a lower state at 7 of their 183 stable charges (4%).", "definitions": "Couplings are for H = S·A·I, with the state's whole spin S, and include the sign of the isotope's magnetic moment. The isotropic part a is the contact term. The axial part b is half of the dipolar principal value of largest size, so an axial tensor has a + 2b along its axis and a − b across it. At g = 2, 28.0 MHz splits a line by 1 mT. Vzz is the electric field gradient's principal value of largest size, and η is |Vxx − Vyy|/|Vzz|. In the methods other than HSE06, b and Vzz are from the principal values whose axes lie nearest to HSE06's. An atom's spin is the net spin, in electrons, of all the space that is nearer to it than to any other atom, so a vacancy's is shared among its neighbours. The parts by angular momentum are those within its PAW sphere, which misses much of a diffuse orbital and can take in some of a neighbour's. Places are in Å from the defect's middle. They and the axes are in the Cartesian frame of the primitive cell below. A small v is a vacancy.", "notes": ["The quadrupole coupling of Al may be somewhat too small, through its PAW file."], "structure_in_HSE06": {"in_words": "One Ge lies 0.30 Å from a 4-fold site of Al, with 4 N at 1.83 to 1.86 Å. One N lies 0.81 Å from a 4-fold site of N, with 1 N at 1.34 Å and 3 Al at 1.85 to 2.22 Å. Those two atoms are 2.52 Å apart. Of the host's other atoms, these have drawn apart: N–Al from 1.89 to 2.54 Å and N–Al from 1.89 to 2.57 Å.", "atoms_as_element_x_y_z_spin": ["N -0.98 -0.58 0.37 0.26", "Ge 1.19 0.69 0.26 0.00", "N -0.20 -0.11 -0.62 0.57", "N 2.58 -0.34 -0.35 0.01", "N 1.00 2.42 -0.34 0.01", "Al -0.71 -2.41 0.41 0.02", "Al -2.42 0.59 0.41 0.02", "N 0.97 0.56 2.10 0.00", "Al -0.68 -0.40 2.55 0.00", "N -0.64 -2.29 2.27 0.02", "N -2.29 0.59 2.28 0.02"]}, "spin_on_all_atoms_by_element": {"HSE06": {"Al": 0.06, "Ge": -0.01, "N": 0.94}, "DD-PBE0": {"Al": 0.07, "Ge": 0.0, "N": 0.94}, "r²SCAN": {"Al": 0.06, "Ge": -0.01, "N": 0.94}, "PBEsol": {"Al": 0.08, "Ge": 0.0, "N": 0.92}, "PBEsol on the mesh": {"Al": 0.08, "Ge": 0.0, "N": 0.92}}, "isotopes": {"¹⁴N": {"I": "1", "γ/2π_MHz/T": 3.078, "Q_barn": 0.02044, "natural_abundance_percent": 99.632, "tests_on_radicals": {"with s-like spin": {"all_electron_a_in_HSE06_MHz": 127, "VASP's_error_percent": {"HSE06": 2, "r²SCAN": 13, "PBEsol": 5}}, "with pure p spin": {"all_electron_a_in_HSE06_MHz": 26.2, "VASP's_error_percent": {"HSE06": 6, "r²SCAN": 67, "PBEsol": 22}}, "VASP's_error_in_b_in_HSE06_percent": 3}}, "⁷³Ge": {"I": "9/2", "γ/2π_MHz/T": -1.49, "Q_barn": -0.19, "natural_abundance_percent": 7.73, "tests_on_radicals": {"with s-like spin": {"all_electron_a_in_HSE06_MHz": -209, "VASP's_error_percent": {"HSE06": -3, "r²SCAN": -4, "PBEsol": 0}}, "with pure p spin": {"all_electron_a_in_HSE06_MHz": -60.2, "VASP's_error_percent": {"HSE06": -12, "r²SCAN": -18, "PBEsol": 1}}, "VASP's_error_in_b_in_HSE06_percent": -1}}, "²⁷Al": {"I": "5/2", "γ/2π_MHz/T": 11.103, "Q_barn": 0.1466, "natural_abundance_percent": 100.0, "tests_on_radicals": {"with s-like spin": {"all_electron_a_in_HSE06_MHz": 640, "VASP's_error_percent": {"HSE06": -1, "r²SCAN": -5, "PBEsol": 0}}, "with pure p spin": {"all_electron_a_in_HSE06_MHz": -118, "VASP's_error_percent": {"HSE06": 4, "r²SCAN": 11, "PBEsol": -4}}, "VASP's_error_in_b_in_HSE06_percent": 0}}}, "about_the_shells": "No symmetry was imposed on the runs. The approximate point group has those of the crystal's operations that keep the nearby atoms within 0.07 Å (0.2 Å in a flexible network, if its bonds match), and the main spins and their couplings within 15%, in HSE06 or on a mesh if one was run. Spins and tensors are averaged over it, since the supercell and its k-point often have less symmetry than the defect. Where they split like nuclei by more than that, the group found is too low. A shell is the nuclei of one element that lie about as far from the defect's middle and whose principal values match within about 5% of the largest, by symmetry or by chance. Its values are their mean, and its place, neighbours and axis are those of one of them. Only the defect's own atoms, those with the most spin and the most strongly coupled are given, and none that lies nearly as close to the defect's image in the next cell. The values are for one frozen structure, whose spin can be gathered on fewer atoms than ESR finds. A real centre that hops or tunnels between like distortions shows their average, and one on another of the host's sites may differ.", "approximate_point_group": "Cs", "shells": [{"nucleus": "¹⁴N", "count": 1, "role": "the defect's own and the one with the most spin in HSE06", "place_Å": "-0.20 -0.11 -0.62", "neighbours": "1 N at 1.34 Å, 1 Ge at 1.83 Å and 1 Al at 1.88 Å", "spin_on_each_atom": {"HSE06": 0.568, "DD-PBE0": 0.566, "r²SCAN": 0.555, "PBEsol": 0.503, "PBEsol on the mesh": 0.503}, "spin_in_its_sphere_in_HSE06": {"s": 0.015, "p": 0.378}, "isotropic_a_MHz": {"HSE06": 22.0, "DD-PBE0": 21.2, "r²SCAN": 36.2, "PBEsol": 11.9, "PBEsol on the mesh": 11.9}, "core's_part_of_a_in_HSE06_MHz": -29.9, "axial_b_MHz": {"HSE06": 30.0, "DD-PBE0": 29.9, "r²SCAN": 29.9, "PBEsol": 25.9, "PBEsol on the mesh": 25.9}, "principal_values_in_HSE06_MHz": [81.9, -8.59, -7.38], "axis_of_b_in_HSE06": "-0.50 0.87 0.00", "quadrupole_coupling_eQVzz/h_MHz": {"HSE06": -2.72, "DD-PBE0": -2.71, "r²SCAN": -2.67, "PBEsol": -2.34, "PBEsol on the mesh": -2.34}, "η_in_HSE06": 0.37}, {"nucleus": "¹⁴N", "count": 1, "role": "the defect's own", "place_Å": "-0.98 -0.58 0.37", "from_the_nearest_atom_with_the_most_spin_Å": 1.34, "neighbours": "1 N at 1.34 Å and 3 Al at 1.85 to 2.22 Å", "spin_on_each_atom": {"HSE06": 0.261, "DD-PBE0": 0.261, "r²SCAN": 0.257, "PBEsol": 0.259, "PBEsol on the mesh": 0.259}, "spin_in_its_sphere_in_HSE06": {"s": 0.005, "p": 0.19}, "isotropic_a_MHz": {"HSE06": 5.16, "DD-PBE0": 4.72, "r²SCAN": 13.6, "PBEsol": 2.56, "PBEsol on the mesh": 2.61}, "core's_part_of_a_in_HSE06_MHz": -15.2, "axial_b_MHz": {"HSE06": 16.1, "DD-PBE0": 16.1, "r²SCAN": 16.0, "PBEsol": 15.3, "PBEsol on the mesh": 15.3}, "principal_values_in_HSE06_MHz": [37.3, -11.2, -10.6], "axis_of_b_in_HSE06": "-0.50 0.87 0.00", "quadrupole_coupling_eQVzz/h_MHz": {"HSE06": -4.81, "DD-PBE0": -4.81, "r²SCAN": -4.78, "PBEsol": -4.48, "PBEsol on the mesh": -4.5}, "η_in_HSE06": 0.67}, {"nucleus": "⁷³Ge", "count": 1, "role": "the defect's own", "place_Å": "1.19 0.69 0.26", "from_the_nearest_atom_with_the_most_spin_Å": 1.83, "neighbours": "4 N at 1.83 to 1.86 Å", "spin_on_each_atom": {"HSE06": -0.005, "DD-PBE0": -0.004, "r²SCAN": -0.006, "PBEsol": -0.002, "PBEsol on the mesh": -0.002}, "spin_in_its_sphere_in_HSE06": {"s": -0.004, "p": -0.01, "d": 0.005}, "isotropic_a_MHz": {"HSE06": 13.0, "DD-PBE0": 12.8, "r²SCAN": 13.5, "PBEsol": 11.3, "PBEsol on the mesh": 11.4}, "axial_b_MHz": {"HSE06": 0.49, "DD-PBE0": 0.48, "r²SCAN": 0.55, "PBEsol": 0.39, "PBEsol on the mesh": 0.39}, "principal_values_in_HSE06_MHz": [14.0, 12.5, 12.5], "axis_of_b_in_HSE06": "0.74 0.43 0.52", "quadrupole_coupling_eQVzz/h_MHz": {"HSE06": -20.3, "DD-PBE0": -20.2, "r²SCAN": -19.7, "PBEsol": -18.2, "PBEsol on the mesh": -18.1}, "η_in_HSE06": 0.54}, {"nucleus": "²⁷Al", "count": 2, "place_Å": "-2.42 0.59 0.41", "from_the_nearest_atom_with_the_most_spin_Å": 2.54, "neighbours": "4 N at 1.84 to 1.88 Å", "spin_on_each_atom": {"HSE06": 0.025, "DD-PBE0": 0.025, "r²SCAN": 0.025, "PBEsol": 0.027, "PBEsol on the mesh": 0.027}, "spin_in_its_sphere_in_HSE06": {"s": 0.006, "p": 0.017, "d": 0.009}, "isotropic_a_MHz": {"HSE06": 55.4, "DD-PBE0": 56.0, "r²SCAN": 56.5, "PBEsol": 53.9, "PBEsol on the mesh": 53.2}, "axial_b_MHz": {"HSE06": 8.42, "DD-PBE0": 8.45, "r²SCAN": 8.16, "PBEsol": 8.4, "PBEsol on the mesh": 8.37}, "principal_values_in_HSE06_MHz": [72.2, 47.2, 46.7], "axis_of_b_in_HSE06": "0.82 -0.55 -0.14", "quadrupole_coupling_eQVzz/h_MHz": {"HSE06": 10.1, "DD-PBE0": 10.1, "r²SCAN": 9.72, "PBEsol": 10.0, "PBEsol on the mesh": 9.97}, "η_in_HSE06": 0.22}, {"nucleus": "²⁷Al", "count": 1, "place_Å": "-0.56 -0.33 -2.46", "from_the_nearest_atom_with_the_most_spin_Å": 1.88, "neighbours": "4 N at 1.86 to 1.88 Å", "spin_on_each_atom": {"HSE06": 0.006, "DD-PBE0": 0.006, "r²SCAN": 0.005, "PBEsol": 0.009, "PBEsol on the mesh": 0.009}, "spin_in_its_sphere_in_HSE06": {"s": -0.002, "p": -0.003, "d": 0.004}, "isotropic_a_MHz": {"HSE06": -17.1, "DD-PBE0": -17.0, "r²SCAN": -18.0, "PBEsol": -13.1, "PBEsol on the mesh": -13.0}, "axial_b_MHz": {"HSE06": -0.42, "DD-PBE0": -0.42, "r²SCAN": -0.36, "PBEsol": -0.51, "PBEsol on the mesh": -0.51}, "principal_values_in_HSE06_MHz": [-18.0, -17.1, -16.4], "axis_of_b_in_HSE06": "0.76 0.44 -0.48", "quadrupole_coupling_eQVzz/h_MHz": {"HSE06": 9.22, "DD-PBE0": 9.22, "r²SCAN": 8.83, "PBEsol": 8.67, "PBEsol on the mesh": 8.59}, "η_in_HSE06": 0.22}, {"nucleus": "¹⁴N", "count": 2, "place_Å": "-2.29 0.59 2.28", "from_the_nearest_atom_with_the_most_spin_Å": 3.64, "neighbours": "4 Al at 1.85 to 1.91 Å", "spin_on_each_atom": {"HSE06": 0.025, "DD-PBE0": 0.025, "r²SCAN": 0.029, "PBEsol": 0.036, "PBEsol on the mesh": 0.035}, "spin_in_its_sphere_in_HSE06": {"s": 0.002, "p": 0.018}, "isotropic_a_MHz": {"HSE06": 3.92, "DD-PBE0": 3.9, "r²SCAN": 4.51, "PBEsol": 3.5, "PBEsol on the mesh": 3.58}, "core's_part_of_a_in_HSE06_MHz": -1.3, "axial_b_MHz": {"HSE06": 1.49, "DD-PBE0": 1.49, "r²SCAN": 1.71, "PBEsol": 1.95, "PBEsol on the mesh": 1.92}, "principal_values_in_HSE06_MHz": [6.9, 2.45, 2.42], "axis_of_b_in_HSE06": "-0.47 0.30 0.83", "quadrupole_coupling_eQVzz/h_MHz": {"HSE06": -0.66, "DD-PBE0": -0.66, "r²SCAN": -0.64, "PBEsol": -0.52, "PBEsol on the mesh": -0.54}, "η_in_HSE06": 0.31}, {"nucleus": "²⁷Al", "count": 1, "place_Å": "-0.68 -0.40 2.55", "from_the_nearest_atom_with_the_most_spin_Å": 3.22, "neighbours": "5 N at 1.91 to 2.22 Å", "spin_on_each_atom": {"HSE06": -0.003, "DD-PBE0": -0.003, "r²SCAN": -0.004, "PBEsol": -0.003, "PBEsol on the mesh": -0.003}, "spin_in_its_sphere_in_HSE06": {"s": -0.001, "p": -0.001, "d": -0.001}, "isotropic_a_MHz": {"HSE06": -5.7, "DD-PBE0": -5.71, "r²SCAN": -6.02, "PBEsol": -6.42, "PBEsol on the mesh": -6.4}, "axial_b_MHz": {"HSE06": 0.34, "DD-PBE0": 0.34, "r²SCAN": 0.25, "PBEsol": 0.24, "PBEsol on the mesh": 0.24}, "principal_values_in_HSE06_MHz": [-6.32, -5.74, -5.02], "quadrupole_coupling_eQVzz/h_MHz": {"HSE06": -5.17, "DD-PBE0": -5.17, "r²SCAN": -4.91, "PBEsol": -4.69, "PBEsol on the mesh": -4.73}, "η_in_HSE06": 0.36}, {"nucleus": "¹⁴N", "count": 2, "place_Å": "1.00 2.42 -0.34", "from_the_nearest_atom_with_the_most_spin_Å": 2.82, "neighbours": "1 Ge at 1.84 Å and 3 Al at 1.89 to 1.94 Å", "spin_on_each_atom": {"HSE06": 0.014, "DD-PBE0": 0.014, "r²SCAN": 0.016, "PBEsol": 0.017, "PBEsol on the mesh": 0.017}, "spin_in_its_sphere_in_HSE06": {"s": 0.001, "p": 0.009}, "isotropic_a_MHz": {"HSE06": 2.76, "DD-PBE0": 2.75, "r²SCAN": 3.13, "PBEsol": 2.84, "PBEsol on the mesh": 2.81}, "core's_part_of_a_in_HSE06_MHz": -0.7, "axial_b_MHz": {"HSE06": 0.9, "DD-PBE0": 0.9, "r²SCAN": 0.98, "PBEsol": 0.97, "PBEsol on the mesh": 1.01}, "principal_values_in_HSE06_MHz": [4.56, 1.87, 1.84], "axis_of_b_in_HSE06": "0.52 0.85 0.09", "quadrupole_coupling_eQVzz/h_MHz": {"HSE06": 1.97, "DD-PBE0": 1.97, "r²SCAN": 1.99, "PBEsol": 1.89, "PBEsol on the mesh": 1.89}, "η_in_HSE06": 0.17}], "agreement_between_methods": {"about": "Each is against HSE06. The overlap is 1 − Σ|s − s′|/Σ(|s| + |s′|) over all atoms, and is 1 where their spins are the same. The counts and the mean are over the shells above that have a principal value of 5 MHz or more in HSE06, and the mean is of the changes' sizes, in the principal value whose axis lies nearest to that of HSE06's largest. DD-PBE0 has nearly HSE06's share of exact exchange in this host, so their agreement is little test.", "DD-PBE0": {"overlap_of_the_atoms'_spins": 1.0, "shells_with_the_same_sign_of_a": "7 of 7", "same_strongest_shell": true, "mean_change_in_the_largest_principal_value_percent": 1}, "r²SCAN": {"overlap_of_the_atoms'_spins": 0.98, "shells_with_the_same_sign_of_a": "7 of 7", "same_strongest_shell": true, "mean_change_in_the_largest_principal_value_percent": 10}, "PBEsol": {"overlap_of_the_atoms'_spins": 0.93, "shells_with_the_same_sign_of_a": "7 of 7", "same_strongest_shell": false, "mean_change_in_the_largest_principal_value_percent": 13}}, "host_crystal": {"space_group": "P6_3mc", "primitive_cell_Å": ["3.1071 0.0000 0.0000", "-1.5536 2.6908 0.0000", "0.0000 0.0000 4.9789"], "supercell_matrix": [[-4, 0, 0], [1, -2, 2], [2, 5, 0]], "nearest_image_Å": 12.4}, "run_times": ["a rough start in PBEsol or PBEsol+U, an HSE06 relaxation, and the couplings in HSE06 and then in the three other methods, and in PBEsol on a mesh, in VASP (161 atoms): 4,156 s on 16 vCPUs (Intel Xeon)."]}